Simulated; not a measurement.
{"material": "amorphous Al₄₈Ge₄₀Zr₁₂ oxide", "family": "optical oxide films and glasses", "design": {"base": "Al", "second": "Zr", "second_percent": 12, "third": "Ge", "third_percent": 40, "fourth": null, "fourth_percent": 0}, "nominal_atomic_percent": {"Al": 17.39, "Ge": 14.49, "O": 63.77, "Zr": 4.35}, "method": "One cell of this glass, which learned potentials quenched from the melt and DFT then relaxed. One cell's values scatter about the glass's. Springs kept the hot anions from pairing. So fast a quench leaves more disorder than a real glass has, and the composition may really crystallise or unmix. VASP then calculated the cells in r²SCAN+rVV10 at one k-point, without spin. A learned potential proposes how the ions follow a strain or a field, and directions in which it slides are pinned. That can leave one cell's modulus a fifth too high. The moduli are Voigt's averages, an upper bound. Neighbours are counted within 1.32 times the cation's usual distance to its three nearest anions, and their means are over the cations. The mean bond length averages each kind of bond's median. The formation energy is from the elements' crystals and molecules, with no correction. The electrons' responses are plain r²SCAN's. The spectrum is of independent electrons on a finer mesh, with the empty bands raised by HSE06's shift. Tauc's line is fitted where α is 30,000 to 200,000 per cm, and no gap is given where it ends well below the cells' lowest transitions. The index is at 633 nm, from ε∞ in a finite field, with that spectrum's dispersion.", "check_against_measurements": {"summary": "Against measurements on dense films and bulk glasses of oxides and oxynitrides, this method's mean error, and its root-mean-square error in a change, were: density 1% low and 5% (45 cases); Young's modulus 18% low and 21% (29 cases); index 1% high and 3% (34 cases); dielectric constant κ 3% low and 37% (76 cases); Tauc gap 13% low and 23% (31 cases, and 1 with no value). Over amorphous materials of all sorts, they were 1% high and 2% for 50 bond lengths, and 1% high and 13% for 53 coordination numbers. No formation energy or thermal conductivity was compared.", "properties": {"density": {"bar": "met", "least_change_taken_as_resolved": "12%"}, "Young's modulus": {"bar": "missed, with an error in a change of 21% (23% among films), against a bar of 11% and 64% for predicting no change", "least_change_taken_as_resolved": "26%"}, "refractive index": {"bar": "missed, with an error in a change of 4.1% among films, against a bar of 3.5% and 19% for predicting no change", "least_change_taken_as_resolved": "7%"}, "dielectric constant κ": {"bar": "missed, with an error in a change of 37% (45% among films), against a bar of 15% and 90% for predicting no change", "least_change_taken_as_resolved": "57%"}, "Tauc gap": {"bar": "missed, with an error in a change of 23%, against a bar of 9% and 39% for predicting no change", "least_change_taken_as_resolved": "26%"}, "mean bond length": {"bar": "missed, with an error in a change of 2.7% among films, against a bar of 2% and 22% for predicting no change", "least_change_taken_as_resolved": "4%"}, "mean coordination number": {"bar": "missed, with an error in a change of 13% (15% among films), against a bar of 10% and 69% for predicting no change", "least_change_taken_as_resolved": "17%"}}}, "atoms_in_the_cell": {"Al": 18, "Ge": 15, "O": 65, "Zr": 4}, "density_g_per_cm3": 4.015, "youngs_modulus_gpa": 105.414, "mean_coordination": 4.784, "mean_bond_length_angstrom": 1.871, "formation_energy_ev_per_atom": -2.616, "bulk_modulus_gpa": 77.063, "shear_modulus_gpa": 41.436, "failures": [], "structure_from_the_learned_potential": {"cubic_cell_side_angstrom": 10.738, "positions_angstrom": {"Al": [[9.48, 1.56, 3.268], [6.017, 2.34, 4.36], [10.081, 6.273, 5.339], [3.583, 8.992, 0.29], [10.715, 6.758, 9.958], [4.045, 6.942, 5.894], [8.239, 4.974, 9.225], [8.524, 0.84, 7.975], [7.224, 0.658, 1.953], [3.085, 3.977, 6.679], [2.271, 5.683, 4.088], [7.702, 0.292, 4.996], [6.781, 7.833, 5.922], [4.614, 6.344, 2.009], [0.384, 10.477, 4.216], [5.988, 5.12, 7.375], [1.202, 0.148, 1.608], [9.216, 9.132, 0.522]], "Ge": [[2.213, 0.852, 6.755], [7.065, 5.411, 4.019], [8.743, 6.153, 1.288], [2.166, 2.64, 10.409], [3.3, 3.499, 2.804], [2.866, 8.794, 3.32], [0.179, 4.031, 3.297], [5.973, 6.989, 10.332], [9.152, 8.739, 6.635], [0.261, 4.231, 8.107], [6.558, 10.029, 9.883], [4.2, 1.002, 0.716], [4.607, 10.239, 5.519], [2.25, 8.08, 8.518], [7.119, 8.348, 2.694]], "O": [[8.657, 7.95, 1.815], [3.496, 7.951, 1.885], [1.71, 6.704, 9.557], [2.777, 2.377, 6.185], [4.221, 7.635, 10.049], [1.272, 0.001, 5.605], [0.487, 1.053, 2.968], [3.647, 10.537, 6.922], [7.483, 1.609, 3.64], [9.802, 3.052, 4.26], [6.789, 3.813, 4.996], [5.767, 6.293, 6.09], [10.51, 4.946, 6.422], [4.485, 4.279, 7.695], [0.62, 3.36, 9.716], [2.995, 10.477, 1.333], [7.743, 6.153, 10.545], [6.012, 7.63, 1.546], [7.656, 9.462, 5.831], [3.158, 5.296, 2.539], [2.875, 7.416, 4.457], [8.158, 1.534, 6.342], [4.953, 10.168, 10.634], [9.483, 0.901, 9.497], [7.683, 10.135, 0.564], [9.545, 10.131, 7.598], [1.976, 4.565, 7.907], [2.905, 4.229, 10.521], [0.424, 5.751, 3.921], [1.056, 1.321, 0.223], [8.119, 7.39, 7.066], [3.215, 5.305, 5.517], [9.949, 5.522, 8.91], [9.897, 2.904, 7.64], [3.593, 1.667, 9.93], [2.307, 9.325, 9.812], [9.387, 0.079, 4.31], [6.93, 0.383, 8.625], [10.703, 9.968, 0.745], [8.4, 3.575, 10.21], [5.479, 5.639, 3.371], [5.834, 0.739, 5.267], [5.801, 5.959, 8.882], [6.798, 8.36, 9.524], [10.386, 6.165, 0.84], [4.511, 2.866, 3.789], [1.251, 9.391, 3.057], [5.002, 5.646, 0.44], [3.019, 2.357, 1.538], [5.704, 1.387, 1.488], [8.542, 5.468, 5.05], [1.392, 0.926, 8.267], [6.989, 9.998, 3.122], [9.87, 8.309, 9.848], [8.112, 5.152, 2.527], [5.113, 8.56, 5.763], [8.821, 1.419, 1.639], [10.225, 8.018, 5.444], [7.216, 7.399, 4.159], [0.88, 8.792, 7.782], [7.594, 4.474, 7.636], [10.613, 3.584, 1.7], [3.835, 10.104, 3.941], [1.842, 3.715, 3.846], [3.38, 7.166, 7.54]], "Zr": [[8.764, 3.577, 6.112], [0.352, 10.26, 9.233], [9.788, 2.427, 0.112], [3.641, 5.54, 9.341]]}}, "structure_relaxed_by_dft": {"cubic_cell_side_angstrom": 10.722, "positions_angstrom": {"Al": [[9.457, 1.555, 3.271], [6.014, 2.33, 4.365], [10.07, 6.265, 5.331], [3.578, 8.981, 0.278], [10.7, 6.75, 9.934], [4.055, 6.928, 5.868], [8.207, 4.987, 9.209], [8.535, 0.887, 7.961], [7.21, 0.662, 1.955], [3.083, 3.966, 6.667], [2.273, 5.674, 4.081], [7.689, 0.278, 4.988], [6.788, 7.818, 5.926], [4.599, 6.337, 1.996], [0.382, 10.458, 4.21], [5.985, 5.099, 7.359], [1.195, 0.146, 1.609], [9.196, 9.114, 0.525]], "Ge": [[2.208, 0.844, 6.756], [7.041, 5.417, 4.021], [8.743, 6.138, 1.292], [2.161, 2.642, 10.391], [3.304, 3.489, 2.805], [2.86, 8.784, 3.299], [0.185, 4.021, 3.297], [5.971, 6.985, 10.311], [9.16, 8.728, 6.649], [0.25, 4.213, 8.093], [6.554, 10.03, 9.857], [4.193, 1.003, 0.715], [4.6, 10.216, 5.513], [2.254, 8.071, 8.491], [7.103, 8.341, 2.69]], "O": [[8.647, 7.939, 1.821], [3.481, 7.934, 1.86], [1.708, 6.692, 9.533], [2.776, 2.364, 6.175], [4.214, 7.631, 10.011], [1.277, 10.712, 5.599], [0.484, 1.054, 2.968], [3.642, 10.505, 6.928], [7.478, 1.608, 3.637], [9.786, 3.042, 4.253], [6.772, 3.81, 4.991], [5.776, 6.273, 6.073], [10.487, 4.927, 6.41], [4.478, 4.276, 7.682], [0.608, 3.354, 9.698], [2.981, 10.454, 1.329], [7.736, 6.165, 10.535], [5.991, 7.632, 1.536], [7.655, 9.441, 5.837], [3.15, 5.284, 2.527], [2.886, 7.402, 4.439], [8.138, 1.53, 6.316], [4.947, 10.158, 10.62], [9.467, 0.901, 9.502], [7.665, 10.117, 0.573], [9.538, 10.138, 7.601], [1.973, 4.551, 7.892], [2.892, 4.234, 10.527], [0.427, 5.745, 3.915], [1.046, 1.325, 0.234], [8.127, 7.366, 7.071], [3.219, 5.295, 5.509], [9.926, 5.513, 8.899], [9.866, 2.868, 7.623], [3.595, 1.672, 9.905], [2.298, 9.313, 9.792], [9.375, 0.073, 4.311], [6.936, 0.414, 8.612], [10.682, 9.95, 0.745], [8.383, 3.59, 10.201], [5.449, 5.654, 3.374], [5.829, 0.73, 5.26], [5.821, 5.946, 8.861], [6.786, 8.36, 9.49], [10.391, 6.168, 0.844], [4.498, 2.837, 3.804], [1.238, 9.374, 3.047], [4.995, 5.638, 0.431], [3.015, 2.341, 1.541], [5.696, 1.4, 1.49], [8.536, 5.458, 5.037], [1.387, 0.937, 8.268], [6.989, 9.994, 3.132], [9.842, 8.294, 9.831], [8.076, 5.138, 2.518], [5.116, 8.537, 5.752], [8.811, 1.406, 1.638], [10.22, 8.007, 5.434], [7.209, 7.39, 4.159], [0.86, 8.768, 7.766], [7.586, 4.455, 7.624], [10.598, 3.594, 1.693], [3.836, 10.091, 3.927], [1.847, 3.706, 3.853], [3.377, 7.151, 7.508]], "Zr": [[8.741, 3.574, 6.092], [0.342, 10.249, 9.231], [9.768, 2.435, 0.122], [3.642, 5.528, 9.327]]}}, "run_times": ["melt and quench on the learned potential PET-MAD-S 1.6 (with VASP's single points, to correct its pressure), 2 runs (102 atoms): 3,239 to 5,286 s each on 4 vCPUs (AMD EPYC, Intel Xeon).", "r²SCAN+rVV10 relaxation in VASP, 6 runs (97 to 102 atoms): 361 to 1,007 s each on 16 vCPUs (AMD EPYC, Intel Xeon).", "r²SCAN response to a field in VASP, 4 runs (97 to 102 atoms): 845 to 1,691 s each on 16 vCPUs (AMD EPYC, Intel Xeon).", "r²SCAN+rVV10 force constants in VASP, 4 runs (97 to 102 atoms): 669 to 1,061 s each on 16 vCPUs (AMD EPYC, Intel Xeon).", "r²SCAN+rVV10 elastic constants in VASP, 6 runs (97 to 102 atoms): 1,108 to 1,822 s each on 16 vCPUs (AMD EPYC, Intel Xeon).", "HSE06 levels in VASP, 4 runs (97 to 102 atoms): 188 to 318 s each on 16 vCPUs (AMD EPYC).", "r²SCAN optical spectrum in VASP, 4 runs (97 to 102 atoms): 553 to 968 s each on 16 vCPUs (AMD EPYC).", "melt and quench on the learned potential PET-MAD-S 1.6, 4 runs (97 to 102 atoms): 5,227 to 5,535 s each on 4 vCPUs (AMD EPYC)."]}